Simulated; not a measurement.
{"formula": "Ti4Mn3Ru", "space_group": "P4/mmm", "property": "electric field gradients and quadrupole couplings", "method": {"name": "r²SCAN", "program": "dft", "known_error": "In our tests on 74 crystals, none a known magnet or with a U, 83 quadrupole couplings lay typically 10% from the measured ones, but small ones can be far off, and in four salts with nearly degenerate d orbitals Fe's Mössbauer splittings were mostly 1.6 to 3 times too large."}, "notes": ["The gradients are for atoms at rest. Vzz is the tensor's principal value of largest size. A coupling is the size of eQVzz/h, for the isotope's tabulated quadrupole moment Q (Stone, IAEA, INDC(NDS)-0833, 2021). A site's number counts its element's sites in the structure's order.", "The gradients are those of the magnetic state, whose order, uneven filling of the orbitals or slight distortion can give a site a gradient or an asymmetry that the structure's symmetry forbids. Where it makes a site's atoms differ, the largest is given. An NQR line leaves out the hyperfine field of that order, which would split it.", "The remaining notes are on the crystal's structure and ground state.", "r²SCAN can give a metal moments that are too large, or that the real one lacks, and can choose the wrong order."], "caution": "Some of these results are doubtful; see the notes after them.", "values": {"sites": {"Ti1": {"Vzz_1e21_V_per_m2": 0.73, "asymmetry": 0.0, "isotope": "49Ti", "quadrupole_coupling_size_MHz": 4.34, "highest_NQR_line_MHz": 0.93}, "Ti2": {"Vzz_1e21_V_per_m2": -0.39, "asymmetry": 0.0, "isotope": "49Ti", "quadrupole_coupling_size_MHz": 2.33, "highest_NQR_line_MHz": 0.499}, "Mn1": {"Vzz_1e21_V_per_m2": -1.14, "asymmetry": 0.0, "Vzz_axis": "along c", "isotope": "55Mn", "quadrupole_coupling_size_MHz": 9.07, "highest_NQR_line_MHz": 2.72}, "Mn2": {"Vzz_1e21_V_per_m2": 0.73, "asymmetry": 0.0, "Vzz_axis": "along c", "isotope": "55Mn", "quadrupole_coupling_size_MHz": 5.83, "highest_NQR_line_MHz": 1.75}, "Ru": {"Vzz_1e21_V_per_m2": null}}}, "structure": {"cell": {"a": 3.038, "c": 12.112}, "sites": [["Ti", "2g", 0, 0, 0.1303], ["Ti", "2g", 0, 0, 0.3731], ["Mn", "1c", 0.5, 0.5, 0], ["Mn", "2h", 0.5, 0.5, 0.248], ["Ru", "1d", 0.5, 0.5, 0.5]], "relaxed_in": "r²SCAN", "starting_structure": "a guess, made by putting other elements into another crystal's structure, and relaxing or resizing it with learned potentials"}, "ground_state": {"method": "r²SCAN", "program": "dft", "energy_above_hull_meV_per_atom": 0, "magnetic_order": "ferrimagnetic"}, "notes_on_the_results": {"notes": ["In 10²¹ V/m², Vzz comes out as +0.12 (asymmetry 0.00) at Ru. That isn't given as a value, since it changes much with the k-points.", "By Löwdin's projections, Mn1's d orbitals hold 5.83 electrons, and dxy + dx²−y² − (dxz + dyz)/2 − dz² is +0.01, with z along the axis of Vzz; Mn2's d orbitals hold 5.97 electrons, and dxy + dx²−y² − (dxz + dyz)/2 − dz² is +0.01, with z along the axis of Vzz. These counts move charge from anions to cations, so they compare only between sites with like neighbours, and to about 0.03 electron. A positive imbalance makes Vzz more positive, but uneven p orbitals, which aren't counted, often outweigh it.", "At Ti1 and Ti2, a coarser mesh of k-points may change the gradient by up to a quarter, or by 0.04 × 10²¹ V/m² where it is small."]}, "run_times": {"this_property": ["r²SCAN single point with electric field gradients, 2 runs (8 atoms, spin-polarised): 51 s (1,734 k-points) and 89 s (3,528 k-points) on 16 vCPUs (AMD EPYC).", "r²SCAN single point (8 atoms, 768 k-points, spin-polarised): 94 s on 4 vCPUs (AMD EPYC).", "Together these used 44 vCPU-minutes."]}}